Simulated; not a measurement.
{"formula": "MnCoGe", "space_group": "P-62m", "property": "Bader charges", "method": {"name": "r²SCAN, with Bader's analysis of the density", "program": "our DFT code", "known_error": "In our tests on over 100 crystals, our DFT code's and VASP's mean charges of an element differed by 0.01 e in the median, and by about 0.3 e at most, in perchlorates, where our DFT code's match a calculation with all the electrons."}, "notes": ["Sites are numbered by element in the order of the structure's list, and are given only where an element's atoms differ by 0.05 e or more.", "A Bader charge is not an oxidation state: in a salt it's usually smaller, and in an alloy it also counts how the atoms share the space.", "Our own script averages the atoms' charges, and gives any maximum of the density on a bond between two like atoms of a non-metal or metalloid to those atoms.", "Electrons between the atoms, as in an electride, count as an atom's unless the density has a maximum there.", "The remaining notes are on the crystal's structure and ground state.", "r²SCAN puts the magnetic metals Cr, Fe and Co too low in energy beside many of their compounds, so one that has been made can seem unstable, most of all where that element is among its competing phases.", "r²SCAN can give a metal moments that are too large, or that the real one lacks, and can choose the wrong order.", "r²SCAN's large moments on Mn made several metals' volumes over 5% too large in our tests."], "caution": "The crystal's structure or ground state is in some doubt; see the notes after the results.", "structure": {"cell": {"a": 6.737, "c": 2.899}, "sites": [["Mn", "3f", 0.3791, 0, 0], ["Co", "1a", 0, 0, 0], ["Co", "2d", "1/3", "2/3", 0.5], ["Ge", "3g", 0.7103, 0, 0.5]], "relaxed_in": "r²SCAN", "starting_structure": "a calculated one from the Alexandria database"}, "values": {"mean_charges_e": {"Mn": 0.66, "Co": -0.45, "Ge": -0.2}, "charges_of_unlike_sites_e": {"Co1": -0.42, "Co2": -0.47}, "mean_basin_volumes_Å3": {"Mn": 10.8, "Co": 12.5, "Ge": 14.7}}, "ground_state": {"method": "r²SCAN", "program": "our DFT code", "energy_above_hull_meV_per_atom": 83, "magnetic_order": "ferromagnetic"}, "notes_on_the_results": {"notes": ["The remaining notes are on the crystal's structure and ground state.", "The crystal lies 83 meV per atom above another structure of this formula, one built by analogy with a form of MnRhGe, in space group Ima2.", "Another structure of this formula, one from the Materials Project in space group Pnma, lies 62 meV per atom below the crystal."]}, "run_times": {"this_property": ["Our DFT code, r²SCAN single point with Bader charges (9 atoms, 1,088 k-points, spin-polarised): 4.2 min on 4 vCPUs (Intel Xeon)."]}}